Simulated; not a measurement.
{"material": "amorphous Si₇₃Mg₂₁Al₆ oxide", "family": "silicate glasses and oxynitrides", "design": {"base": "Si", "second": "Al", "second_percent": 6, "third": "Mg", "third_percent": 21, "fourth": null, "fourth_percent": 0, "nitrogen": 0}, "nominal_atomic_percent": {"Al": 2.17, "Mg": 7.61, "O": 63.77, "Si": 26.45}, "method": "One cell of this glass, which learned potentials quenched from the melt and DFT then relaxed. One cell's values scatter about the glass's. Springs kept the hot anions from pairing. So fast a quench leaves more disorder than a real glass has, and the composition may really crystallise or unmix. VASP then calculated the cells in r²SCAN+rVV10 at one k-point, without spin. A cell counts as relaxed if no force is over 0.15 eV/Å. A learned potential proposes how the ions follow a strain or a field, and directions in which it slides are pinned. That can leave one cell's modulus a fifth too high. The moduli are Voigt's averages, an upper bound. Neighbours are counted within 1.32 times the cation's usual distance to its three nearest anions, and their means are over the cations. The mean bond length averages each kind of bond's median. The formation energy is from the elements' crystals and molecules, whose runs had their own cutoff and k-meshes, with no correction. The electrons' responses are plain r²SCAN's. The spectrum is of independent electrons on a finer mesh, with the empty bands raised by HSE06's shift. Tauc's line is fitted where α is 30,000 to 200,000 per cm, and no gap is given where it ends well below the cells' lowest transitions. The index is at 633 nm, from ε∞ in a finite field, with that spectrum's dispersion.", "check_against_measurements": {"summary": "Against measurements on dense films and bulk glasses of oxides and oxynitrides, this method's mean error, and its root-mean-square error in a change, were: density 1% low and 5% (45 cases); Young's modulus 18% low and 21% (29 cases); index 1% high and 3% (34 cases); dielectric constant κ 3% low and 37% (76 cases); Tauc gap 13% low and 23% (31 cases, and 1 with no value). Over amorphous materials of all sorts, they were 1% high and 2% for 50 bond lengths, and 1% high and 13% for 53 coordination numbers. No formation energy or thermal conductivity was compared.", "properties": {"density": {"bar": "met", "least_change_taken_as_resolved": "12%"}, "Young's modulus": {"bar": "missed, with an error in a change of 21% (23% among films), against a bar of 11% and 64% for predicting no change", "least_change_taken_as_resolved": "26%"}, "refractive index": {"bar": "missed, with an error in a change of 4.1% among films, against a bar of 3.5% and 19% for predicting no change", "least_change_taken_as_resolved": "7%"}, "dielectric constant κ": {"bar": "missed, with an error in a change of 37% (45% among films), against a bar of 15% and 90% for predicting no change", "least_change_taken_as_resolved": "45%"}, "Tauc gap": {"bar": "missed, with an error in a change of 23%, against a bar of 9% and 39% for predicting no change", "least_change_taken_as_resolved": "26%"}, "mean bond length": {"bar": "missed, with an error in a change of 2.7% among films, against a bar of 2% and 22% for predicting no change", "least_change_taken_as_resolved": "4%"}, "mean coordination number": {"bar": "missed, with an error in a change of 13% (15% among films), against a bar of 10% and 69% for predicting no change", "least_change_taken_as_resolved": "17%"}}}, "atoms_in_the_cell": {"Al": 2, "Mg": 8, "O": 65, "Si": 27}, "density_g_per_cm3": 2.459, "youngs_modulus_gpa": 62.94, "mean_coordination": 4.162, "mean_bond_length_angstrom": 1.733, "formation_energy_ev_per_atom": -2.965, "static_dielectric_constant": 5.208, "refractive_index": 1.52, "tauc_gap_ev": 6.356, "bulk_modulus_gpa": 33.556, "shear_modulus_gpa": 26.504, "electronic_dielectric_constant": 2.283, "hse06_gap_between_levels_at_gamma_ev": 5.493, "failures": [], "structure_from_the_learned_potential": {"cubic_cell_side_angstrom": 11.174, "positions_angstrom": {"Al": [[10.849, 10.07, 1.079], [8.377, 5.072, 10.9]], "Mg": [[10.795, 9.809, 4.043], [9.05, 1.575, 4.413], [8.863, 2.691, 1.515], [3.66, 6.233, 1.259], [10.642, 9.139, 9.406], [3.628, 3.352, 2.739], [0.752, 8.562, 6.374], [5.482, 4.616, 4.611]], "O": [[9.826, 10.559, 10.608], [9.505, 0.534, 8.231], [3.076, 9.365, 0.966], [9.817, 11.067, 5.412], [7.525, 8.444, 3.231], [0.493, 7.136, 9.475], [1.107, 0.727, 3.871], [2.017, 6.699, 0.371], [0.702, 3.573, 11.011], [1.526, 4.196, 6.375], [5.551, 6.498, 7.219], [10.503, 5.594, 5.716], [2.017, 4.933, 8.837], [10.276, 2.152, 2.902], [9.764, 2.109, 10.528], [7.163, 2.515, 8.433], [9.451, 9.762, 2.147], [1.526, 9.903, 5.354], [3.067, 4.312, 1.096], [5.732, 4.554, 9.096], [1.704, 2.607, 2.199], [7.544, 6.491, 10.489], [5.625, 1.658, 6.484], [7.404, 3.577, 10.927], [3.764, 7.216, 5.437], [0.524, 0.944, 6.877], [8.195, 2.319, 5.908], [5.57, 8.19, 9.812], [4.657, 2.869, 4.313], [11.169, 3.018, 8.497], [1.293, 6.756, 7.101], [0.411, 8.929, 11.098], [9.812, 6.283, 3.268], [0.615, 0.74, 9.468], [2.444, 2.378, 8.079], [5.234, 10.799, 11.151], [6.384, 4.15, 6.503], [7.658, 1.968, 2.887], [3.149, 10.281, 3.366], [5.379, 6.844, 0.874], [5.739, 0.528, 4.099], [0.839, 9.297, 2.468], [7.398, 8.673, 0.6], [3.956, 4.408, 7.15], [3.798, 5.245, 3.537], [10.505, 6.754, 0.738], [3.199, 0.807, 0.105], [3.369, 9.741, 9.594], [9.725, 4.73, 9.848], [9.141, 4.655, 1.328], [10.816, 9.631, 7.553], [0.335, 0.494, 1.312], [4.505, 8.851, 7.424], [2.979, 7.639, 2.889], [3.177, 7.248, 8.936], [3.379, 0.784, 5.342], [8.338, 7.039, 5.324], [5.263, 2.233, 10.28], [5.265, 1.671, 1.726], [7.015, 10.777, 2.044], [10.69, 8.111, 4.973], [1.589, 6.181, 4.589], [6.325, 6.128, 3.97], [6.126, 8.379, 5.4], [0.551, 4.884, 2.088]], "Si": [[10.142, 0.696, 9.748], [1.783, 6.517, 8.686], [6.428, 3.198, 9.71], [5.001, 7.766, 6.339], [0.96, 1.725, 8.211], [10.307, 5.637, 1.904], [2.315, 11.02, 4.564], [4.234, 8.5, 8.989], [3.63, 10.389, 11.046], [4.809, 1.191, 0.226], [0.654, 7.331, 11.163], [10.636, 3.452, 9.961], [3.095, 6.56, 4.117], [7.049, 7.449, 4.405], [6.955, 2.567, 6.81], [0.911, 5.605, 5.92], [0.53, 1.481, 2.547], [9.82, 6.786, 4.804], [1.514, 3.932, 1.181], [7.851, 9.387, 1.97], [6.434, 7.512, 11.085], [2.508, 3.932, 7.649], [5.429, 4.949, 7.574], [10.381, 11.106, 6.932], [4.839, 1.452, 5.086], [2.448, 9.15, 2.441], [6.439, 0.939, 2.703]]}}, "structure_relaxed_by_dft": {"cubic_cell_side_angstrom": 11.14, "positions_angstrom": {"Al": [[10.828, 10.043, 1.066], [8.355, 5.062, 10.872]], "Mg": [[10.766, 9.764, 4.033], [9.034, 1.566, 4.401], [8.821, 2.687, 1.513], [3.66, 6.198, 1.266], [10.555, 9.069, 9.375], [3.623, 3.328, 2.731], [0.757, 8.526, 6.371], [5.492, 4.588, 4.575]], "O": [[9.785, 10.514, 10.586], [9.463, 0.532, 8.205], [3.079, 9.328, 0.955], [9.782, 11.02, 5.383], [7.506, 8.433, 3.207], [0.483, 7.103, 9.442], [1.098, 0.726, 3.867], [2.029, 6.67, 0.359], [0.7, 3.565, 10.972], [1.519, 4.146, 6.354], [5.542, 6.491, 7.181], [10.453, 5.546, 5.701], [2.022, 4.903, 8.821], [10.243, 2.161, 2.893], [9.728, 2.104, 10.503], [7.151, 2.511, 8.431], [9.432, 9.742, 2.137], [1.519, 9.853, 5.331], [3.083, 4.284, 1.077], [5.725, 4.562, 9.073], [1.704, 2.602, 2.198], [7.514, 6.473, 10.461], [5.62, 1.647, 6.488], [7.379, 3.569, 10.92], [3.735, 7.194, 5.424], [0.522, 0.928, 6.854], [8.197, 2.3, 5.909], [5.551, 8.176, 9.769], [4.651, 2.852, 4.31], [11.137, 3.003, 8.463], [1.284, 6.707, 7.07], [0.433, 8.915, 11.047], [9.771, 6.265, 3.262], [0.61, 0.73, 9.452], [2.454, 2.349, 8.07], [5.211, 10.787, 11.108], [6.38, 4.134, 6.479], [7.618, 1.983, 2.897], [3.146, 10.261, 3.353], [5.357, 6.861, 0.888], [5.716, 0.506, 4.103], [0.838, 9.263, 2.451], [7.384, 8.671, 0.575], [3.952, 4.396, 7.123], [3.803, 5.223, 3.512], [10.483, 6.754, 0.744], [3.161, 0.815, 0.117], [3.345, 9.733, 9.548], [9.689, 4.726, 9.805], [9.128, 4.642, 1.322], [10.775, 9.588, 7.537], [0.34, 0.499, 1.303], [4.49, 8.849, 7.386], [2.968, 7.611, 2.879], [3.16, 7.24, 8.881], [3.366, 0.778, 5.352], [8.302, 7.037, 5.318], [5.222, 2.256, 10.26], [5.224, 1.676, 1.739], [6.996, 10.766, 2.025], [10.669, 8.07, 4.969], [1.579, 6.124, 4.561], [6.308, 6.117, 3.946], [6.094, 8.38, 5.359], [0.569, 4.875, 2.085]], "Si": [[10.1, 0.685, 9.724], [1.777, 6.484, 8.655], [6.404, 3.202, 9.695], [4.98, 7.756, 6.306], [0.962, 1.705, 8.19], [10.289, 5.626, 1.903], [2.306, 10.986, 4.559], [4.215, 8.492, 8.948], [3.607, 10.368, 11.005], [4.769, 1.208, 0.232], [0.67, 7.317, 11.125], [10.597, 3.443, 9.925], [3.081, 6.527, 4.101], [7.026, 7.444, 4.38], [6.953, 2.556, 6.807], [0.9, 5.553, 5.894], [0.53, 1.483, 2.541], [9.783, 6.756, 4.802], [1.524, 3.92, 1.169], [7.833, 9.377, 1.95], [6.411, 7.506, 11.047], [2.51, 3.902, 7.627], [5.425, 4.942, 7.544], [10.338, 11.061, 6.909], [4.826, 1.439, 5.095], [2.449, 9.121, 2.43], [6.406, 0.945, 2.71]]}}, "run_times": ["melt and quench on the learned potential PET-MAD-S 1.6 (with VASP's single points, to correct its pressure), 6 runs (97 to 102 atoms): 6,519 to 8,057 s each on 4 vCPUs (AMD EPYC).", "r²SCAN+rVV10 relaxation in VASP, 6 runs (97 to 102 atoms): 221 to 612 s each on 16 vCPUs (AMD EPYC, Intel Xeon).", "r²SCAN response to a field in VASP, 4 runs (97 to 102 atoms): 657 to 1,527 s each on 16 vCPUs (AMD EPYC, Intel Xeon).", "r²SCAN response to a field in VASP (again, by damped steps, as the Born charges had missed their sum rule), 2 runs (99 to 102 atoms): 944 to 1,053 s each on 16 vCPUs (Intel Xeon).", "r²SCAN+rVV10 force constants in VASP, 4 runs (97 to 102 atoms): 409 to 1,266 s each on 16 vCPUs (AMD EPYC, Intel Xeon).", "r²SCAN+rVV10 elastic constants in VASP, 5 runs (97 to 102 atoms): 741 to 1,116 s each on 16 vCPUs (AMD EPYC, Intel Xeon).", "HSE06 levels in VASP, 4 runs (97 to 102 atoms): 117 to 222 s each on 16 vCPUs (AMD EPYC, Intel Xeon).", "r²SCAN optical spectrum in VASP, 4 runs (97 to 102 atoms): 531 to 661 s each on 16 vCPUs (AMD EPYC).", "r²SCAN+rVV10 elastic constants in VASP, with no result: 1,366 s on 16 vCPUs (AMD EPYC)."]}